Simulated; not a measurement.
{"property": "segregation of a dopant, solute or vacancy to a planar fault", "host": "Ag", "host_structure": "fcc", "fault": "intrinsic stacking fault on (1 1 1)", "guest": "In on a site of Ag", "series": ["Guests on sites of Ag at the intrinsic stacking fault on (1 1 1) in fcc Ag"], "definition": "A segregation energy is that of the cell with the guest at a site, less that with it at the reference, 13.1 Å from the fault's middle. A negative one means that the fault binds the guest.", "method": "r²SCAN in VASP 6.6.1, with plane waves and PAW, in a fixed periodic cell of 132 sites, in which the faults lie 26 Å apart and the guest 10.1 Å from its images. The learned potential PET-MAD, which knows no charge, relaxed 15 starts, with the guest or its neighbours pushed off each site. r²SCAN relaxed every atom, from each ideal site, with no shake to break a start's symmetry. It took the PAW files Ag and In_d, and our own optimiser moved the atoms. Any Bader charges are critic2's, on VASP's grid, and any moments are within the PAW spheres. The plane waves had a cutoff of 350 eV, with Gaussian smearing of 0.2 eV, and energies are taken to zero width. It was relaxed on 4×4×1 k-points, and its energy is on 6×6×2. Each final structure was run with and without spin, on the coarser mesh, and the lower state kept. PBEsol and RPBE repeated the main sites as single points on r²SCAN's structures, at 350 and 350 eV. The structures were scaled by 0.987 for PBEsol and 1.026 for RPBE, which brings the pure host to that functional's own volume. There is no spin–orbit coupling, and no vibration or temperature. Neighbours are listed out to 3.54 Å, or to 1.22 times the nearest one's distance if that is more. The clean fault's and the perfect crystal's values are from smaller cells, with their own meshes and cutoffs.", "known_errors": "No segregation energy has been checked directly. The changes that they imply in an intrinsic fault's energy missed their check against four measured alloys of Cu and Ag, with 5 to 10% of solute: all fell, as measured, but the median error was 75% (8 mJ/m²), and the three of Cu fell too far. Wider or longer cells, or denser k-meshes, moved the energies of ten substitutional solutes in nonmagnetic elemental metals by 0.005 eV (5%) on average, and at most by 0.02. Larger cells weren't tried in compounds. A search with three times the starts and no symmetry changed one of 13 cases drawn at random, none of them an interstitial, by over 0.01 eV. That was Ni in TiN, by 0.06, which can leave its site in several directions. A metal's expansion is an estimate, corrected by the finer mesh's stress and a guessed stiffness, and can differ by 0.05 Å from its relaxed structure's. Any checks and tests that are quoted were made in another program, our DFT code, on like cells. On six nonmagnetic solutes in metals, the two programs' segregation energies differed on average by 0.005 eV (6%) in r²SCAN, and 0.006 (9%) in PBEsol and RPBE.", "segregation_energy_on_the_site_nearest_the_fault's_middle_eV": {"r2SCAN": -0.02, "PBEsol": -0.04, "RPBE": -0.013}, "agreement": "The methods agree on the sign. They span 0.027, or 111% of their mean size.", "sites": [{"height_ang": -1.19, "segregation_energy_eV": {"r2SCAN": -0.02, "PBEsol": -0.04, "RPBE": -0.013}, "r2SCAN": {"without_the_guest": {"stacking": "hexagonal", "neighbours_ang": "9 Ag at 2.905, 3 Ag at 2.912"}, "neighbours_ang": "6 Ag at 2.926, 6 Ag at 2.936", "move_off_the_site_ang": 0.0, "bader_charge_e": 0.5, "segregation_on_the_coarser_mesh_eV": -0.027}}, {"height_ang": -3.57, "segregation_energy_eV": {"r2SCAN": -0.003, "PBEsol": -0.016, "RPBE": 0.0}, "r2SCAN": {"without_the_guest": {"stacking": "cubic", "neighbours_ang": "12 Ag at 2.905"}, "neighbours_ang": "6 Ag at 2.926, 6 Ag at 2.937", "move_off_the_site_ang": 0.0, "bader_charge_e": 0.5, "segregation_on_the_coarser_mesh_eV": -0.006}}, {"height_ang": -5.94, "segregation_energy_eV": {"r2SCAN": 0.002}, "r2SCAN": {"without_the_guest": {"stacking": "cubic", "neighbours_ang": "12 Ag at 2.904"}, "neighbours_ang": "6 Ag at 2.925, 6 Ag at 2.934", "move_off_the_site_ang": 0.0, "bader_charge_e": 0.5, "segregation_on_the_coarser_mesh_eV": -0.002}}, {"height_ang": -10.68, "segregation_energy_eV": {"r2SCAN": 0.0}, "r2SCAN": {"without_the_guest": {"stacking": "cubic", "neighbours_ang": "12 Ag at 2.904"}, "neighbours_ang": "6 Ag at 2.926, 6 Ag at 2.934", "move_off_the_site_ang": 0.0, "bader_charge_e": 0.5, "segregation_on_the_coarser_mesh_eV": 0.0}}, {"height_ang": -13.05, "role": "the reference", "stands_at_eV": 0.0, "r2SCAN": {"without_the_guest": {"stacking": "cubic", "neighbours_ang": "12 Ag at 2.904"}, "neighbours_ang": "6 Ag at 2.926, 6 Ag at 2.934", "move_off_the_site_ang": 0.0, "bader_charge_e": 0.5}}], "change_in_the_fault's_energy_for_each_percent_of_those_sites_mJ_per_m2": {"about": "It's an estimate for dilute guests spread at random, with no segregation. One part sums the energies on the 6 atomic planes of Ag nearest the fault, and is uncertain by about 0.7, from the reference alone. The other is from the clean fault's energies in our DFT code under biaxial strains of ±2%, as each per cent changes the lattice by +0.082%, taken as alike along all axes.", "r2SCAN": -0.7, "its_parts": {"from_the_sites": -0.9, "from_the_lattice": 0.2}}, "relaxation_volume_at_the_reference_from_the_cell's_pressure_r2SCAN_ang3": 4.2, "clean_fault_r2SCAN": {"energy_mJ_per_m2": 19.3, "expansion_along_the_normal_ang": 0.02, "volume_for_each_site_ang3": 17.33}, "perfect_crystal_r2SCAN": {"space_group": "Fm-3m (225)", "unstrained_cell_to_which_the_indices_refer": {"a_ang": 4.106, "b_ang": 4.106, "c_ang": 4.106, "alpha": 90.0, "beta": 90.0, "gamma": 90.0}, "bulk_modulus_at_fixed_shape_and_sites_GPa": 103}, "structures_r2SCAN": {"about": "The atoms are those nearest the guest, in Å from it, with z along the fault's normal.", "cell_ang": [[8.711, -5.029, 0.0], [0.0, 10.058, 0.0], [0.0, 0.0, 26.105]], "at_a_height_of_-1.19_ang": ["In 0.000 0.000 0.000", "Ag 1.464 2.533 -0.002", "Ag 2.926 0.001 -0.002", "Ag -1.462 -2.535 -0.002", "Ag 1.462 -2.535 -0.002", "Ag -2.926 0.001 -0.002", "Ag -1.464 2.533 -0.002", "Ag 1.463 0.845 -2.401", "Ag 1.464 0.845 2.401", "Ag 0.000 -1.689 -2.401", "Ag 0.000 -1.691 2.401", "Ag -1.463 0.845 -2.401", "Ag -1.464 0.845 2.401", "Ag -2.907 -1.678 -2.389", "Ag -2.907 -1.678 2.389", "Ag 2.907 -1.678 -2.389", "Ag 2.907 -1.678 2.389", "Ag 0.000 3.357 -2.389", "Ag 0.000 3.356 2.389", "Ag 0.000 0.000 4.766", "Ag -4.355 -2.514 -0.002", "Ag 0.000 5.028 -0.002", "Ag 4.355 -2.514 -0.002", "Ag 1.452 -4.196 -2.387", "Ag 1.452 -4.196 2.387", "Ag -2.908 3.356 -2.387", "Ag -2.908 3.356 2.387", "Ag -1.452 -0.838 -4.763", "Ag 0.000 1.676 -4.763", "Ag 1.452 -0.838 -4.763"], "at_the_reference": ["In 0.000 0.000 0.000", "Ag 1.463 2.534 0.000", "Ag 2.926 0.000 0.000", "Ag -1.463 -2.534 0.000", "Ag 1.463 -2.534 0.000", "Ag -2.926 0.000 0.000", "Ag -1.463 2.534 0.000", "Ag 1.464 0.845 -2.399", "Ag -1.464 -0.845 2.399", "Ag 1.464 -0.845 2.399", "Ag 0.000 -1.690 -2.399", "Ag 0.000 1.690 2.399", "Ag -1.464 0.845 -2.399", "Ag 2.907 1.678 2.385", "Ag -2.907 -1.678 -2.385", "Ag 0.000 -3.357 2.385", "Ag 2.907 -1.678 -2.385", "Ag -2.907 1.678 2.385", "Ag 0.000 3.357 -2.385", "Ag 0.000 5.029 0.000", "Ag -4.355 2.515 0.000", "Ag 2.907 -3.355 2.380", "Ag 1.452 -4.195 -2.380", "Ag -1.452 4.195 2.380", "Ag -2.907 3.355 -2.380", "Ag 1.452 0.838 4.759", "Ag -1.452 -0.838 -4.759", "Ag 0.000 -1.676 4.759", "Ag 1.452 -0.838 -4.759", "Ag -1.452 0.838 4.759"]}, "run_times": ["r²SCAN relaxation of the perfect crystal, in VASP (1 atoms): 360 s on 16 vCPUs (AMD EPYC).", "r²SCAN relaxation of a fault, with single points of it and of the perfect crystal, in VASP (11 atoms): 1,872 s on 32 vCPUs (AMD EPYC).", "a search of a guest's sites and forms on the learned potential PET-MAD (132 atoms): 51 s on 16 vCPUs (AMD EPYC).", "r²SCAN runs of the wide cell without a guest, in VASP, 2 runs (132 atoms): 3,146 to 11,358 s each on 32 vCPUs (AMD EPYC, Intel Xeon).", "r²SCAN relaxation and single point of a guest at one site, in VASP, 5 runs (132 atoms): 5,678 to 6,607 s each on 32 vCPUs (AMD EPYC).", "PBEsol search for the perfect crystal's volume, in VASP (1 atoms): 79 s on 16 vCPUs (AMD EPYC).", "PBEsol single points on r²SCAN's structures, in VASP, 3 runs (132 atoms): 2,857 to 3,502 s each on 32 vCPUs (AMD EPYC).", "RPBE search for the perfect crystal's volume, in VASP (1 atoms): 108 s on 16 vCPUs (AMD EPYC).", "RPBE single points on r²SCAN's structures, in VASP, 3 runs (132 atoms): 3,768 to 4,421 s each on 32 vCPUs (AMD EPYC)."]}